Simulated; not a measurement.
{"formula": "Zn2(O2)F4", "space_group": "Cm", "property": "refractive index and optical absorption", "method": {"name": "r²SCAN+rVV10 by independent particles, moved to HSE06's gap, without excitons, local fields, phonons or spin–orbit coupling", "program": "dft", "known_error": "We have no test on magnets, and in our tests on 54 other crystals with direct gaps over 1.2 eV, it missed the refractive index measured below the gap by 3% on average."}, "notes": ["In a magnet one shift for all transitions is crude, and those within an ion's own shell, which colour many such crystals, are missing. Its magnetic order, with its orbitals, has less symmetry than the given structure, and so adds to any difference between polarisations. Domains, or warmth, would average that part out. Local fields would lower the index and the absorption most for light polarised perpendicular to its layers. In our tests on four layered semiconductors, that index less the one within the layers was 0.2 to 0.6 too high, so a large birefringence may be half the real one, and a small one many times too small or of the wrong sign.", "The onsets share the error of HSE06's gap. We have no test on such magnets, and in our tests on 44 magnetic insulators of 3d metals HSE06 missed the measured gap by 0.7 eV on average.", "The remaining notes are on the crystal's structure and ground state.", "Where the moments lie on non-metals, the gap in r²SCAN+rVV10 can be far narrower than a hybrid functional's.", "r²SCAN+rVV10 can choose the wrong magnetic order, or give one to a crystal that really has none."], "caution": "The crystal's structure or ground state is in some doubt; see the notes after the results.", "values": {"refractive_index_at_long_wavelengths": 1.48, "electronic_permittivity": 2.18, "refractive_index_at_589_nm": 1.49, "refractive_index_at_589_nm_by_polarisation": {"at 35° from a": 1.46, "at 30° from b": 1.48, "at 19° from c": 1.53}, "birefringence_at_long_wavelengths": 0.068, "birefringence_at_589_nm": 0.07, "abbe_number": 65, "onset_of_direct_absorption_at_1_per_μm_eV": 4.82, "onset_above_band_gap_eV": 0.18, "onset_of_direct_absorption_at_10_per_μm_eV": 5.14, "direct_absorption_at_589_nm_per_μm": 0, "efficiency_of_an_ideal_solar_cell_0.5_μm_thick_by_direct_absorption_percent": 0.0}, "structure": {"cell": {"a": 5.417, "b": 3.119, "c": 11.936, "beta": 90.59}, "sites": [["Zn", "2a", 0, 0, 0], ["Zn", "2a", 0.3263, 0, 0.6624], ["O", "2a", 0.015, 0, 0.2825], ["O", "2a", 0.9763, 0, 0.3813], ["F", "2a", 0.3315, 0, 0.9204], ["F", "2a", 0.6578, 0, 0.582], ["F", "2a", 0.6686, 0, 0.0804], ["F", "2a", 0.9948, 0, 0.742]], "relaxed_in": "r²SCAN+rVV10", "starting_structure": "a calculated one from the Alexandria database"}, "ground_state": {"method": "r²SCAN+rVV10", "program": "dft", "energy_above_hull_meV_per_atom": 71, "magnetic_order": "antiferromagnetic"}, "notes_on_the_results": {"notes": ["Every transition is moved up by 1.89 eV, which makes the least direct gap 4.82 eV, as in HSE06. The band gap in HSE06 is 4.64 eV, and without phonons nothing is absorbed between the two.", "The transition across r²SCAN+rVV10's least direct gap is weak: its Kane energy 2|p|²/m is 0.09 eV, as a mean over polarisations. No transition at that point up to 3.0 eV higher has a mean Kane energy of 1 eV.", "Some polarisation reaches 1 per μm at 4.82 eV, and each has done so by 6.67 eV. But they don't all reach it at once until 6.86 eV.", "Up to 12 eV, the mean ε₂, smoothed by 0.1 eV, has peaks of 0.57 at 5.2 eV and 4.5 at 9.6 eV.", "The remaining notes are on the crystal's structure and ground state.", "In its magnetic order, a distortion strains the crystal by up to 0.4% and shifts atoms by up to 0.09 Å, which is averaged out in the structure that is given."]}, "run_times": {"this_property": ["HSE06 single point with band energies (16 atoms, 32 k-points, bands at 4 k-points, spin-polarised): 38 s on 16 vCPUs (AMD EPYC).", "r²SCAN+rVV10 single point with independent-particle optics (16 atoms, 192 k-points, 48-point k-mesh for the optics, 110 bands, k·p interpolation between the k-points, spin-polarised): 39 s on 16 vCPUs (AMD EPYC).", "r²SCAN+rVV10 single point with independent-particle optics (16 atoms, 192 k-points, 1 k-point for the optics, 25 empty bands, spin-polarised): 75 s on 16 vCPUs (AMD EPYC).", "Together these used 41 vCPU-minutes."]}}